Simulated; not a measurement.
{"formula": "Ba(O2)2", "space_group": "C2/c", "property": "Bader charges", "method": {"name": "r²SCAN, with Bader's analysis of the density", "program": "our DFT code", "known_error": "In our tests on over 100 crystals, our DFT code's and VASP's mean charges of an element differed by 0.01 e in the median, and by about 0.3 e at most, in perchlorates, where our DFT code's match a calculation with all the electrons."}, "notes": ["Sites are numbered by element in the order of the structure's list, and are given only where an element's atoms differ by 0.05 e or more.", "A Bader charge is not an oxidation state: in a salt it's usually smaller, and in an alloy it also counts how the atoms share the space.", "Our own script averages the atoms' charges, and gives any maximum of the density on a bond between two like atoms of a non-metal or metalloid to those atoms.", "Electrons between the atoms, as in an electride, count as an atom's unless the density has a maximum there.", "The remaining notes are on the crystal's structure and ground state.", "r²SCAN can give a metal moments that are too large, or that the real one lacks, and can choose the wrong order."], "caution": "The crystal's structure or ground state is in some doubt; see the notes after the results.", "values": {"mean_charges_e": {"Ba": 1.66, "O": -0.42}, "charges_of_unlike_sites_e": {"O1": -0.55, "O2": -0.28}, "mean_basin_volumes_Å3": {"Ba": 22.9, "O": 12.3}}, "structure": {"cell": {"a": 5.11, "b": 8.391, "c": 6.743, "beta": 91.84}, "sites": [["Ba", "4e", 0, 0.149, 0.25], ["O", "8f", 0.0636, 0.1685, 0.6617], ["O", "8f", 0.0909, 0.4587, 0.042]], "relaxed_in": "r²SCAN", "starting_structure": "a calculated one from the Alexandria database"}, "ground_state": {"method": "r²SCAN", "program": "our DFT code", "energy_above_hull_meV_per_atom": 58, "magnetic_order": "ferromagnetic", "kind_of_order_is_decided_in_this_method": false}, "notes_on_the_results": {"notes": ["The remaining notes are on the crystal's structure and ground state.", "The magnetic order is undecided, since the lowest states are too close to rank with confidence.", "The crystal's O₂ or O₃ groups have unpaired electrons, which r²SCAN spreads into a band. The superoxides of K, Rb and Cs are really insulators (Kováčik et al., 2012, arXiv:1206.1423), and this crystal may well be one too."]}, "run_times": {"this_property": ["Our DFT code, r²SCAN single point with Bader charges (10 atoms, 600 k-points, spin-polarised): 47 s on 16 vCPUs (Intel Xeon)."]}}